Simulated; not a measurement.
{"title": "Cl• breaking the Si–O back bond of (*O)₂SiF₂, from the Si side, on amorphous SiO₂ with 4.1 F per nm² (after 1 HF), at site 1", "sort": "a radical's attack on a back bond", "process": "chemical etching, by neutral molecules or atoms in a vacuum, with no ions, light or solvent", "equation": "(*O)₂SiF₂ + Cl(g) → (*O)SiClF₂ + *O•", "notation": "A star marks an atom that is bound to the rest of the solid, a dot a dangling bond, and (g) one molecule or atom in the gas.", "surface": "amorphous SiO₂ with 4.1 F per nm². The surface had already been through (*O)₃SiF + HF(g) → (*O)₂SiF₂ + *OH. Each earlier step gave the lowest such product that a search found, whatever its barrier. The values are those of this slab's site 1 alone, and a glass's other sites can differ widely, even with the same formula.", "molecules": ["Cl, chlorine atom"], "series": [{"series": "A radical breaks one of a surface atom's bonds (the surface: amorphous SiO₂ with 4.1 F per nm²; the site: 1; the bond: to *O (a back bond); the atom's end groups: F₂; the atom's bonds to the solid: 2; the atom that the radical attacks: the reacting one; the earlier steps: 1 × HF)", "what_changes": "the etchant", "here": "Cl"}, {"series": "A radical breaks one of a surface atom's bonds (the etchant: Cl; the atom's end groups: F₂; the atom's bonds to the solid: 2; the atom that the radical attacks: the reacting one; the earlier steps: 1 × HF; the kind of bond: one to the solid)", "what_changes": "the surface and its site", "here": "amorphous SiO₂ with 4.1 F per nm²; site 1; (*O)₂SiF₂; bond to *O (a back bond)"}, {"series": "A radical breaks one of a surface atom's bonds (the etchant: Cl; the surface: amorphous SiO₂ with 4.1 F per nm²; the site: 1; the atom's end groups at first: F; the atom that the radical attacks: the reacting one; the kind of bond: one to the solid; the earlier steps' gas: HF)", "what_changes": "the number of earlier steps on that atom", "here": "1, (*O)₂SiF₂, bond to *O (a back bond)"}], "method": {"slab": "The slab was cut from a glass that the learned potential PET-MAD-S 1.6 quenched from the melt, and that r²SCAN+rVV10 relaxed to zero stress. Its lower part is held, and the cut bonds there are capped with H or OH. That potential chose which silanols to condense, and annealed the top, and r²SCAN+rVV10 then chose among several forms. F took the place of every silanol's OH, and one Si bears two. For this record DFT relaxed all but the 34 held atoms of the slab's 97 (Si₂₉H₇O₅₄F₇), in a periodic cell of 12.05 by 12.04 Å at 91° (1.45 nm²) that is 25 Å high.", "dft": "Plane-wave PAW DFT, with a cutoff of 570 eV (around which the plane waves fade out), the Γ point alone, Gaussian smearing of 0.01 eV and a dipole correction. Each gas is one molecule in a box, at the same cutoff. Structures were converged on r²SCAN+rVV10's own forces, to 0.03 eV/Å unless a doubt says otherwise, by our optimiser, in which a learned potential only chooses the next point. Each energy is then a single point with a search for lower electronic states, magnetic ones included. The values in HSE06-D3(BJ), rev-vdW-DF2, RPBE and ωB97M-V are such single points on r²SCAN+rVV10's structures, and not those methods' own minima or saddles. RPBE has no dispersion term, so can put a state that dispersion binds, as it does a large adsorbed molecule, far too high.", "search": "Paths were searched with the potential PET-MAD (PET-MAD-S 1.6, learned from r²SCAN without spin), with D3(BJ) added. From 2 choices of reacting atoms it relaxed 98 poses with the bonds half made, tried to climb from 4 of them to saddles, and drove the bonds from 10 other starts, and found 10 paths, repeats included. 4 of the lowest paths were then tried in DFT. The record gives one that runs downhill from the gas if there is one, and otherwise the lowest, preferring those without side reactions. Each saddle has a negative curvature in DFT, and was followed down on both sides. A lower path, or another reaction altogether, may exist. Any barrier between the gas and the path's start wasn't searched for in DFT. Beside those counts, a second search from 25 new starts, with another learned potential, offered DFT two further paths. The path that is given came from it. Paths that begin after some other reaction were refused. The lowest product was also sought by a second search, from new starts. Products with no other broken bond were also sought from every side of the bond. In a further try DFT led the etchant to the bond along 5 open lines, which PET-MAD had helped to choose. On a line, one of the etchant's atoms was held near points 0.2 Å apart while the rest relaxed roughly, and was then let go. Saddles were sought freely from the humps of any line that ended as asked. Of 5 starts, none gave the step's new bonds with no other change, and none took the etchant to another atom or bond. The adsorbed complex was relaxed from a minimum that this try or an earlier search had met.", "clusters": "A value “on a cluster” is the slab's in ωB97M-V, plus the named method's less ωB97M-V's on H4ClF2O2Si2, which is cut from each structure around the reacting atoms, with H on its 4 cut bonds. A gas is its own cluster. Those runs are the DFT code's, all-electron and scalar-relativistic, with the functionals in x2c-TZVPPall with added diffuse functions, and with no counterpoise correction. CCSD(T) is on restricted Hartree–Fock orbitals, with a frozen core and frozen natural orbitals, in x2c-TZVPPall, and MP2 adds the step to x2c-QZVPPall with diffuse functions, without extrapolating. Whatever the cluster leaves out, such as most of a molecule's binding by dispersion, stays the hybrid's. As a test of the cut, the change from r²SCAN+rVV10 to ωB97M-V in the barrier differs by 0.07 eV between cluster and slab, or 5% of that value. The lowest product has a cluster of its own, around its reacting atoms and any other changed bonds, which is cut from the surface before the step too. No test of that cut is given.", "zero_point_terms": "They are harmonic, from the vibrations of 7 atoms at and around the reacting bonds, with all the others held.", "warnings": "The optimiser's points go through the program's interface for dynamics, which can warn of a trajectory's energy whenever the search jumps to an unrelated structure. A real change of electronic state at a given structure shows against its single point, and is then listed as a doubt."}, "known_errors": ["For five abstractions of H from silanes and germane by H or Br atoms in the gas, whose measured activation energies are 0.03 to 0.22 eV, r²SCAN+rVV10 and HSE06-D3(BJ) gave no barrier, and CCSD(T) on r²SCAN+rVV10's paths was 67% too low, so all missed our mark. The highest step of one atom's removal didn't predict the measured activation energies of eight whole etches of Si and SiO₂, and missed our mark. Three of those, all by halogens or their atoms, had a stage for which no path to a stable product was found, and the other five were off by 0.8 eV on average (about 80%).", "In a random 44 steps with a whole barrier, a harder search from another seed moved that by a mean 0.04 eV (3%), and lowered no highest saddle by over 0.05 eV, but in two it found only a barrier 0.3 or 0.5 eV (5 or 48%) higher. Of eight with a partial or stray path, it lowered one by 1.05 eV (75% of those barriers' mean). Of 11 with no barrier, it gave a saddle in one. ", "Energies are electronic ones, extrapolated to no smearing, with no zero-point, thermal or entropy terms and no spin–orbit coupling. They hold for this slab and coverage, and the slab's size wasn't varied for this case.", "A surface that earlier steps prepared may not be in its lowest form. ", "A radical's barrier depends on the side from which it comes, and even a harder search can miss the best side. "], "doubts": ["Semilocal DFT spreads an unpaired electron too widely, which usually lowers a radical's barriers, and can remove them.", "Spin–orbit coupling is left out. It lowers a free halogen atom more than a bound one, so energies from the gas are too low, slightly for Cl and most for I."], "reacting_bonds": {"mechanism_searched": "The radical binds to the reacting Si atom, and the bond parts. An attack on the bond's other atom is another step.", "site_and_mechanism": "directly", "bonds_to_form": ["Si74–Cl98"], "bonds_to_break": ["Si74–O77"]}, "outcome": "One saddle was found on the path.", "values": [{"quantity": "barrier", "definition": "The energy of the saddle less that of the adsorbed complex. The path itself starts 0.18 eV above the latter, and no barrier between those two was calculated.", "eV": {"r²SCAN+rVV10": 1.28, "CCSD(T) on a cluster": 1.81, "HSE06-D3(BJ)": 1.41, "rev-vdW-DF2": 1.2, "RPBE": 1.2, "ωB97M-V": 1.53}, "agreement": "The slab's 4 methods with dispersion span 0.33 eV, or 26% of r²SCAN+rVV10's value.", "zero_point_term_to_add_eV": {"r²SCAN+rVV10": -0.03}}, {"quantity": "saddle's energy from the gas", "definition": "The energy of the saddle less that of the reactants apart. It's negative where the saddle lies below the gas's level.", "eV": {"r²SCAN+rVV10": 0.91, "CCSD(T) on a cluster": 1.51, "HSE06-D3(BJ)": 1.11, "rev-vdW-DF2": 0.85, "RPBE": 1.29, "ωB97M-V": 1.22}, "agreement": "The slab's 4 methods with dispersion agree on the sign, and span 0.37 eV, or 41% of r²SCAN+rVV10's value. RPBE, without dispersion, has the same sign as r²SCAN+rVV10.", "zero_point_term_to_add_eV": {"r²SCAN+rVV10": -0.01}}, {"quantity": "reverse barrier", "definition": "The energy of the saddle less that of the path's end.", "eV": {"r²SCAN+rVV10": 0.03, "CCSD(T) on a cluster": 0.12, "HSE06-D3(BJ)": 0.06, "rev-vdW-DF2": -0.03, "RPBE": 0.0, "ωB97M-V": 0.09}, "agreement": "The slab's 4 methods with dispersion lie on both sides of zero, and span 0.12 eV.", "zero_point_term_to_add_eV": {"r²SCAN+rVV10": 0.0}}, {"quantity": "largest rise", "definition": "Each method's own largest rise from one state to a later one, between the reactants and the products, among the states that it calculated. In r²SCAN+rVV10 it's from the adsorbed complex to the saddle.", "eV": {"r²SCAN+rVV10": 1.28, "CCSD(T) on a cluster": 1.81, "HSE06-D3(BJ)": 1.41, "rev-vdW-DF2": 1.23, "RPBE": 1.29, "ωB97M-V": 1.53}, "agreement": "The slab's 4 methods with dispersion span 0.30 eV, or 23% of r²SCAN+rVV10's value.", "zero_point_term_to_add_eV": {"r²SCAN+rVV10": -0.03}}, {"quantity": "adsorption energy", "definition": "The energy of the adsorbed complex less that of the reactants apart. It's negative where the gas binds, before it reacts. Only places near the reacting sites were searched.", "eV": {"r²SCAN+rVV10": -0.37, "CCSD(T) on a cluster": -0.3, "HSE06-D3(BJ)": -0.3, "rev-vdW-DF2": -0.36, "RPBE": 0.08, "ωB97M-V": -0.31}, "agreement": "The slab's 4 methods with dispersion agree on the sign, and span 0.07 eV, or 19% of r²SCAN+rVV10's value. RPBE, without dispersion, has the opposite sign to r²SCAN+rVV10.", "zero_point_term_to_add_eV": {"r²SCAN+rVV10": 0.01}}, {"quantity": "reaction energy", "definition": "The energy of the path's end less that of the reactants apart. It's negative where the step releases energy. The product is the minimum in which this path ends, and may not be the lowest.", "eV": {"r²SCAN+rVV10": 0.88, "CCSD(T) on a cluster": 1.39, "HSE06-D3(BJ)": 1.06, "rev-vdW-DF2": 0.88, "RPBE": 1.28, "ωB97M-V": 1.14}, "agreement": "The slab's 4 methods with dispersion agree on the sign, and span 0.26 eV, or 30% of r²SCAN+rVV10's value. RPBE, without dispersion, has the same sign as r²SCAN+rVV10.", "zero_point_term_to_add_eV": {"r²SCAN+rVV10": -0.01}}, {"quantity": "reaction energy to the lowest product found", "definition": "The same equation's energy, to the lowest product of a separate search over sites and conformers, which a learned potential proposed and DFT relaxed. No path to that product was calculated. This case's series take this value. Its route or site: directly. In it O63 is bonded to Si48; Si74 is bonded to F96, F94, O77 and Cl98; Cl98 is bonded to Si74.", "eV": {"r²SCAN+rVV10": 0.83, "CCSD(T) on a cluster": 1.23, "HSE06-D3(BJ)": 0.96, "rev-vdW-DF2": 0.91, "RPBE": 1.14, "ωB97M-V": 1.01}, "agreement": "The slab's 4 methods with dispersion agree on the sign, and span 0.18 eV, or 22% of r²SCAN+rVV10's value. RPBE, without dispersion, has the same sign as r²SCAN+rVV10."}], "rate_constants": {"about": "log₁₀ of rates in s⁻¹ over one saddle at one site, by harmonic transition-state theory. Each takes its method's energies, and r²SCAN+rVV10's quantum vibrations of the atoms that the zero-point terms cover, with those under 50 cm⁻¹ raised to that. The spread is that of the methods with dispersion. It isn't the whole error, since tunnelling, other paths, anharmonic motion and the other atoms' entropy are left out. None is given where a barrier is too low for the theory, or from a molecule that the method binds by under 3kT. They haven't been checked against measurements, and aren't rates of growth or etching.", "tables": [{"of": "From the gas over the saddle. It's for a free site and an ideal gas at 1 Torr, and holds while adsorbed molecules mostly desorb again. None is given where they would mostly fill the site.", "rates": [{"celsius": 25, "log10_per_second": {"r²SCAN+rVV10": -11.6, "CCSD(T) on a cluster": -21.8, "HSE06-D3(BJ)": -15.0, "rev-vdW-DF2": -10.6, "RPBE": -18.0, "ωB97M-V": -16.9}, "spread_in_decades": 11.2}, {"celsius": 250, "log10_per_second": {"r²SCAN+rVV10": -5.1, "CCSD(T) on a cluster": -10.8, "HSE06-D3(BJ)": -7.0, "rev-vdW-DF2": -4.5, "RPBE": -8.7, "ωB97M-V": -8.1}, "spread_in_decades": 6.3}, {"celsius": 600, "log10_per_second": {"r²SCAN+rVV10": -1.5, "CCSD(T) on a cluster": -5.0, "HSE06-D3(BJ)": -2.7, "rev-vdW-DF2": -1.1, "RPBE": -3.7, "ωB97M-V": -3.3}, "spread_in_decades": 3.9}]}, {"of": "From the adsorbed complex over the saddle. The molecule can desorb instead, so this doesn't rank gases by how readily they react.", "rates": [{"celsius": 25, "log10_per_second": {"r²SCAN+rVV10": -9.5, "CCSD(T) on a cluster": -18.5, "HSE06-D3(BJ)": -11.8, "rev-vdW-DF2": -8.3, "RPBE": null, "ωB97M-V": -13.8}, "spread_in_decades": 10.2}, {"celsius": 250, "log10_per_second": {"r²SCAN+rVV10": -0.4, "CCSD(T) on a cluster": -5.5, "HSE06-D3(BJ)": -1.7, "rev-vdW-DF2": 0.3, "RPBE": null, "ωB97M-V": -2.9}, "spread_in_decades": 5.8}, {"celsius": 600, "log10_per_second": {"r²SCAN+rVV10": 4.4, "CCSD(T) on a cluster": 1.4, "HSE06-D3(BJ)": 3.7, "rev-vdW-DF2": 4.9, "RPBE": null, "ωB97M-V": 3.0}, "spread_in_decades": 3.5}]}, {"of": "Backwards from the path's end over the saddle.", "rates": [{"celsius": 25, "log10_per_second": {"r²SCAN+rVV10": null, "CCSD(T) on a cluster": 10.1, "HSE06-D3(BJ)": 11.2, "rev-vdW-DF2": null, "RPBE": null, "ωB97M-V": 10.6}}, {"celsius": 250, "log10_per_second": {"r²SCAN+rVV10": null, "CCSD(T) on a cluster": 11.0, "HSE06-D3(BJ)": 11.6, "rev-vdW-DF2": null, "RPBE": null, "ωB97M-V": 11.3}}, {"celsius": 600, "log10_per_second": {"r²SCAN+rVV10": null, "CCSD(T) on a cluster": 11.4, "HSE06-D3(BJ)": 11.8, "rev-vdW-DF2": null, "RPBE": null, "ωB97M-V": 11.6}}]}]}, "states": {"about": "All of these are r²SCAN+rVV10's, unless a key names another method. An atom's number is its place in the cell, and a bonded neighbour is any atom within about 1.3 times the sum of the covalent radii, which at a saddle can be a mere contact. Energies count from the surface before the step, with any arriving gas far away. An imaginary wavenumber is from DFT's curvature along a direction that the optimiser's model gave, so its size is a lower limit. Atoms' moments are Hirshfeld's. A slab's gap and edges are those of the whole thin slab at its k-points, surface states and underside included, so they aren't the material's own. The dipole is the whole cell's, and is positive where its positive end is on top.", "in_order": [{"state": "the surface before the step", "is": "a minimum", "lengths_Å": {"Si74–O77": 1.6}, "bonded_neighbours_Å": {"Si74": "F96 1.56, F94 1.57, O77 1.60, O63 1.60", "O77": "Si69 1.60, Si74 1.60"}, "bader_charges_e": {"Si74": 3.38, "O77": -1.68}, "gap_eV": {"r²SCAN+rVV10": 6.53, "HSE06-D3(BJ)": 7.69}, "band_edges_from_the_vacuum_eV": {"r²SCAN+rVV10": {"highest_filled": -8.85, "lowest_empty": -2.32}, "HSE06-D3(BJ)": {"highest_filled": -9.82, "lowest_empty": -2.13}}, "dipole_e_Å": -0.87, "angles_deg": {"Si74–O77–Si69": 156}}, {"state": "the arriving gas", "is": "an atom of Cl", "bonded_neighbours_Å": {"Cl98": "none"}, "bader_charges_e": {"Cl98": 0.0}, "moments_muB": {"molecule": 1.0, "Cl98": 1.0}}, {"state": "the adsorbed complex", "is": "a minimum off the path, the lowest that was found with the gas whole, which may lie at another site", "energy_eV": -0.37, "lengths_Å": {"Cl98–O89": 2.66, "Cl98–F92": 2.99}, "bonded_neighbours_Å": {"O89": "Si62 1.65, Si75 1.65", "F92": "Si72 1.57", "Cl98": "none"}, "bader_charges_e": {"O89": -1.64, "F92": -0.85, "Cl98": -0.04}, "moments_muB": {"cell": 1.0, "Cl98": 0.89}, "gap_eV": {"r²SCAN+rVV10": 1.53, "HSE06-D3(BJ)": 2.81}, "dipole_e_Å": -0.9}, {"state": "the path's start", "is": "a minimum", "energy_eV": -0.19, "lengths_Å": {"Si74–Cl98": 3.43, "Si74–O77": 1.61}}, {"state": "the saddle", "is": "a saddle", "energy_eV": 0.91, "lengths_Å": {"Si74–Cl98": 2.07, "Si74–O77": 2.28}, "angles_deg": {"O77–Si74–Cl98": 66}, "imaginary_wavenumber_per_cm": 84, "bonded_neighbours_Å": {"Si74": "F96 1.56, F94 1.58, O63 1.60, O77 2.28, Cl98 2.07", "O77": "Si69 1.63, Si74 2.28", "Cl98": "Si74 2.07"}, "bader_charges_e": {"Si74": 3.32, "O77": -1.1, "Cl98": -0.52}, "moments_muB": {"cell": 1.0, "O77": 0.62, "Cl98": 0.32}, "gap_eV": {"r²SCAN+rVV10": 1.86, "HSE06-D3(BJ)": 3.31}, "dipole_e_Å": -0.9}, {"state": "the path's end", "is": "a minimum", "energy_eV": 0.88, "lengths_Å": {"Si74–Cl98": 2.04, "Si74–O77": 2.76}, "bonded_neighbours_Å": {"Si74": "F96 1.56, F94 1.57, O63 1.59, Cl98 2.04", "O77": "Si69 1.63", "Cl98": "Si74 2.04"}, "bader_charges_e": {"Si74": 3.32, "O77": -0.98, "Cl98": -0.63}, "moments_muB": {"cell": 1.0, "O77": 0.73, "Cl98": 0.19}, "gap_eV": {"r²SCAN+rVV10": 2.11, "HSE06-D3(BJ)": 3.59}, "dipole_e_Å": -0.88}]}, "structures": {"about": "Positions in Å of the reacting groups and the atoms that hold them, with the vacuum along +z. The minima and saddles are r²SCAN+rVV10's. The slab is periodic in its plane, so two bonded atoms may be printed a cell apart.", "the path's start": "O63 6.76 3.24 13.17; Si69 5.88 -0.24 14.21; Si74 5.59 2.89 14.21; O77 5.44 1.29 14.36; F94 4.25 3.50 13.69; F96 5.93 3.53 15.59; Cl98 3.15 1.39 16.09", "the saddle": "O63 6.71 3.22 13.17; Si69 6.10 -0.46 14.31; Si74 5.78 3.32 14.47; O77 6.23 1.10 14.75; F94 5.08 4.73 14.30; F96 6.52 3.42 15.84; Cl98 4.10 2.12 14.55", "the path's end": "O63 6.72 3.26 13.17; Si69 6.18 -0.62 14.36; Si74 5.69 3.49 14.35; O77 6.48 0.90 14.89; F94 4.92 4.82 14.06; F96 6.38 3.63 15.74; Cl98 4.26 2.04 14.46"}, "notes_on_the_results": {"doubts": ["This is one patch of 1.5 nm² of one glass, whose sites differ from each other and from other patches'. It has strained small rings, and hollows about 5 Å deep. Its highest filled level lies at its back."]}, "run_times": ["search for the lowest product with the learned potential PET-MAD and D3(BJ), 2 runs (97 to 98 atoms): 362 to 444 s each on 16 vCPUs (AMD EPYC, Intel Xeon).", "r²SCAN+rVV10 relaxation, with the learned potential PET-MAD choosing the steps, 14 runs (95 to 98 atoms): 36 to 568 s each on 16 vCPUs (AMD EPYC, Intel Xeon, Intel Xeon 6975P-C).", "r²SCAN+rVV10 single point, with a search for lower electronic states, 17 runs (95 to 98 atoms): 47 to 418 s each on 16 vCPUs (AMD EPYC, AMD EPYC 9755, Intel Xeon).", "r²SCAN+rVV10 relaxation of a molecule in the DFT code, with the learned potential PET-MAD choosing the steps, 2 runs (1 to 2 atoms): 11 to 77 s each on 8 vCPUs (AMD EPYC).", "r²SCAN+rVV10 single point of a molecule in the DFT code, with a search for lower electronic states, 2 runs (1 to 2 atoms): 17 to 131 s each on 8 vCPUs (AMD EPYC).", "relaxations with the learned potential PET-MAD and D3(BJ) (97 atoms): 378 s on 8 vCPUs (AMD EPYC).", "search for the step's paths with the learned potential PET-MAD and D3(BJ) (98 atoms): 1,561 s on 16 vCPUs (AMD EPYC).", "starts for a second search with the learned potential PET-MAD and D3(BJ) (98 atoms): 280 s on 8 vCPUs (AMD EPYC).", "searches for saddles and their ends with a learned potential, and not DFT (98 atoms): 20 s on one shared H100.", "single points on a second search's paths with the learned potential PET-MAD and D3(BJ) (98 atoms): 69 s on 4 vCPUs (Intel Xeon).", "r²SCAN+rVV10 search for saddles and their ends in the DFT code, with the learned potential PET-MAD choosing the steps (98 atoms): 13,259 s on 16 vCPUs (Intel Xeon).", "first guesses at the step's saddles with the learned potential PET-MAD and D3(BJ) (98 atoms): 443 s on 16 vCPUs (AMD EPYC).", "relaxations with a learned potential, and not DFT (98 atoms): 43 s on one shared H100.", "checks of the proposed structures with the learned potential PET-MAD and D3(BJ) (98 atoms): 31 s on 8 vCPUs (AMD EPYC).", "rev-vdW-DF2 single point, with a search for lower electronic states, 2 runs (97 to 98 atoms): 32 to 46 s each on 16 vCPUs (AMD EPYC).", "RPBE single point, with a search for lower electronic states, 2 runs (97 to 98 atoms): 32 to 103 s each on 16 vCPUs (Intel Xeon).", "HSE06-D3(BJ) single point, with a search for lower electronic states, 2 runs (97 to 98 atoms): 243 to 339 s each on 16 vCPUs (AMD EPYC, Intel Xeon).", "ωB97M-V single point, with a search for lower electronic states, 2 runs (97 to 98 atoms): 1,008 to 1,082 s each on 16 vCPUs (AMD EPYC, Intel Xeon).", "rev-vdW-DF2 single point of a molecule in the DFT code, with a search for lower electronic states (1 atoms): 84 s on 8 vCPUs (AMD EPYC).", "RPBE single point of a molecule in the DFT code, with a search for lower electronic states (1 atoms): 26 s on 8 vCPUs (AMD EPYC).", "HSE06-D3(BJ) single point of a molecule in the DFT code, with a search for lower electronic states (1 atoms): 34 s on 8 vCPUs (AMD EPYC).", "ωB97M-V single point of a molecule in the DFT code, with a search for lower electronic states (1 atoms): 475 s on 8 vCPUs (Intel Xeon).", "rev-vdW-DF2 single points on 3 structures in the DFT code, with a search for lower electronic states, 2 runs (98 atoms): 148 to 152 s each on 16 vCPUs (AMD EPYC).", "RPBE single points on 3 structures in the DFT code, with a search for lower electronic states, 2 runs (98 atoms): 91 to 163 s each on 16 vCPUs (AMD EPYC, Intel Xeon).", "HSE06-D3(BJ) single points on 3 structures in the DFT code, with a search for lower electronic states (98 atoms): 1,513 s on 16 vCPUs (Intel Xeon).", "ωB97M-V single points on 3 structures in the DFT code, with a search for lower electronic states (98 atoms): 1,260 s on 16 vCPUs (AMD EPYC).", "r²SCAN+rVV10 force constants by finite differences in the DFT code, 5 runs (97 to 98 atoms): 541 to 1,195 s each on 16 vCPUs (AMD EPYC, Intel Xeon).", "r²SCAN+rVV10 force constants by finite differences in the DFT code (1 atoms): 99 s on 8 vCPUs (AMD EPYC).", "search for open lines to the bond with the learned potential PET-MAD and D3(BJ) (98 atoms): 809 s on 16 vCPUs (Intel Xeon).", "r²SCAN+rVV10 search for a direct attack in the DFT code, with the learned potential PET-MAD choosing the steps, 5 runs (98 atoms): 1,127 to 1,805 s each on 16 vCPUs (AMD EPYC, Intel Xeon).", "search for an intact product with the learned potential PET-MAD and D3(BJ) (98 atoms): 472 s on 16 vCPUs (Intel Xeon).", "HSE06-D3(BJ) single points on 3 structures in the DFT code, with a search for lower electronic states (98 atoms): 45 s on one H100.", "ωB97M-V single points on 3 structures in the DFT code, with a search for lower electronic states (98 atoms): 87 s on one H100.", "single points of a molecule or a capped cluster in HSE06-D3(BJ), ωB97M-V, r²SCAN+rVV10, in a triple-zeta basis, in the DFT code, 7 runs (1 to 11 atoms): 4 to 60 s each on 8 vCPUs (AMD EPYC, AMD EPYC 9755, Intel Xeon).", "CCSD(T) of a molecule or a capped cluster in a triple-zeta basis, with MP2 in a quadruple-zeta one, in the DFT code, 6 runs (10 to 11 atoms): 45 to 383 s each on 16 vCPUs (AMD EPYC 9755, Intel Xeon, Intel Xeon 6975P-C).", "CCSD(T) of a molecule or a capped cluster in a triple-zeta basis, with MP2 in a quadruple-zeta one, in the DFT code (1 atoms): 3 s on 8 vCPUs (AMD EPYC)."]}